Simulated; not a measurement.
{"formula": "Sn6Sb2AsTe3", "space_group": "C2/m", "property": "electric field gradients and quadrupole couplings", "method": {"name": "r²SCAN+rVV10", "program": "dft", "known_error": "In our tests on 74 crystals, 83 quadrupole couplings of various elements lay typically 10% from the measured ones, and within 25% four times in five, though small ones can be far off."}, "notes": ["The gradients are for atoms at rest. Vzz is the tensor's principal value of largest size. A coupling is the size of eQVzz/h, for the isotope's tabulated quadrupole moment Q (Stone, IAEA, INDC(NDS)-0833, 2021). A site's number counts its element's sites in the structure's order.", "Spin–orbit coupling is left out, which can move the gradients at and beside Sn, Sb and Te. In our tests it moved some heavy elements' by next to nothing, and Bi's in Bi₂Se₃ by over half."], "caution": "Some of these results are doubtful; see the notes after them.", "values": {"sites": {"Sn1": {"Vzz_1e21_V_per_m2": 3.25, "asymmetry": 0.16}, "Sn2": {"Vzz_1e21_V_per_m2": 3.89, "asymmetry": 0.4}, "Sb": {"Vzz_1e21_V_per_m2": null}, "As": {"Vzz_1e21_V_per_m2": 1.29, "asymmetry": 0.55, "Vzz_axis": "at 56° to its shortest bond (to Sn)", "isotope": "75As", "quadrupole_coupling_size_MHz": 9.67, "highest_NQR_line_MHz": 5.07}, "Te1": {"Vzz_1e21_V_per_m2": 10.2, "asymmetry": 0.4}, "Te2": {"Vzz_1e21_V_per_m2": 7.88, "asymmetry": 0.04}}}, "structure": {"cell": {"a": 7.485, "b": 12.908, "c": 7.561, "beta": 108.68}, "sites": [["Sn", "4i", 0.2421, 0, 0.7661], ["Sn", "8j", 0.2352, 0.1594, 0.23], ["Sb", "4g", 0, 0.3342, 0], ["As", "2a", 0, 0, 0], ["Te", "2d", 0, 0.5, 0.5], ["Te", "4h", 0, 0.1699, 0.5]], "relaxed_in": "r²SCAN+rVV10", "starting_structure": "a calculated one from the Alexandria database"}, "ground_state": {"method": "r²SCAN+rVV10", "program": "dft", "energy_above_hull_meV_per_atom": 38, "magnetic_order": "none"}, "notes_on_the_results": {"notes": ["In 10²¹ V/m², Vzz comes out as +1.17 (asymmetry 0.21) at Sb. That isn't given as a value, since it changes much with the k-points.", "At As, a coarser mesh of k-points changes the gradient by 23%.", "By Löwdin's projections, As's p orbital along the axis of Vzz holds 1.20 electrons, and the two across it 1.22 each on average. These counts move charge from anions to cations, so they compare only between sites with like neighbours, and to about 0.03 electron. In our tests an imbalance of under 0.2 electron followed the gradient poorly.", "At Sn1, Sn2, Te1 and Te2, a coarser mesh of k-points may change the gradient by up to a quarter, or by 0.04 × 10²¹ V/m² where it is small."]}, "run_times": {"this_property": ["r²SCAN+rVV10 single point with electric field gradients, 2 runs (12 atoms): 20 s (256 k-points) and 38 s (576 k-points) on 16 vCPUs.", "r²SCAN+rVV10 single point (12 atoms, 256 k-points): 37 s on 16 vCPUs (Intel Xeon).", "Together these used 25 vCPU-minutes."]}}